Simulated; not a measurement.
{"formula": "Ca3N2", "space_group": "R-3c", "property": "effective masses", "method": {"name": "r²SCAN without spin–orbit coupling or phonons, as the bare bands' conductivity masses, averaged over each edge's carriers at 300 K", "program": "The DFT code and BoltzTraP2 26.3.1", "known_error": "In our tests against HSE06 with spin–orbit coupling, r²SCAN's mean masses were 8% off for the electrons of 12 semiconductors and 13% off for the holes of nine, which were mostly too light."}, "notes": ["A carrier's mass is the harmonic mean over directions.", "The distance to the next band is the least at one k-point, among the states within 0.1 eV of the edge.", "Coordinates of k are in the reciprocal axes of the conventional cell.", "The remaining notes are on the crystal's structure and ground state.", "A real form can lie above another if it is made at high pressure or temperature. DFT can also misrank two forms, as r²SCAN puts rutile above anatase, and hcp Co above bcc.", "The gap in r²SCAN is typically 20 to 30% too narrow, by our tests."], "caution": "The crystal's structure or ground state is in some doubt; see the notes after the results.", "structure": {"cell": {"a": 6.162, "c": 16.507}, "sites": [["Ca", "18e", 0.2991, 0, 0.25], ["N", "12c", 0, 0, 0.1461]], "relaxed_in": "r²SCAN", "starting_structure": "a calculated one from the Materials Project"}, "values": {"electron_mass_mₑ": 0.31, "electron_masses_by_direction_mₑ": {"in the ab plane": 0.38, "along c": 0.22}, "electron_density_of_states_mass_mₑ": 0.31, "effective_density_of_conduction_states_at_300_K_per_cm3": 4.2e+18, "conduction_bottom_at": "Γ", "distance_to_the_next_conduction_band_eV": 1.97, "hole_mass_mₑ": 2.4, "hole_masses_by_direction_mₑ": {"in the ab plane": 2.1, "along c": 3.1}, "hole_density_of_states_mass_mₑ": 8.2, "effective_density_of_valence_states_at_300_K_per_cm3": 5.9e+20, "valence_top_at": "zone-boundary point k = (0, 0.5, 1)", "distance_to_the_next_valence_band_eV": 0.03}, "ground_state": {"method": "r²SCAN", "program": "dft", "energy_above_hull_meV_per_atom": 17, "magnetic_order": "none"}, "notes_on_the_results": {"notes": ["The remaining notes are on the crystal's structure and ground state.", "The crystal lies 17 meV per atom above another structure of this formula, one from the Materials Project in space group Ia-3."]}, "run_times": {"this_property": ["r²SCAN single point with band energies, 3 runs (10 atoms, 4×4×4 k-mesh): from 6 s (bands at 44 k-points) to 7 s (bands at 69 k-points) on 4 vCPUs (AMD EPYC), summing to 19 s.", "r²SCAN single point with band energies, 4 runs (10 atoms, 4×4×4 k-mesh): from 6 s to 8 s (both of those: bands at 320 k-points) on 16 vCPUs (AMD EPYC), summing to 28 s.", "BoltzTraP2, band interpolation and Boltzmann transport (10 atoms, 5 bands, 576 irreducible k-points): 33 s on 4 vCPUs (AMD EPYC).", "Together these used 11 vCPU-minutes."]}}